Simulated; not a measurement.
{"formula": "Nb6PtAl", "space_group": "Pm-3", "property": "plasma frequency and Fermi velocity", "method": {"name": "r²SCAN", "program": "The DFT code and BoltzTraP2 26.3.1", "known_error": "In our tests on 28 metals, its plasma frequencies missed the measured ones by 13% in the median and were mostly too high, most of all in the magnets Fe and FeSn, at 1.7 and 2.6 times the measured."}, "notes": ["BoltzTraP2 interpolated the bands from 589 irreducible k-points. The sums over the Fermi surface are at 300 K, without spin–orbit coupling. The plasma frequency is Drude's, unscreened. All electrons are taken to have one mean free path λ, which isn't calculated. Correlations that make electrons heavier are left out.", "These are the figures of the magnetic order that is given, and can change much with that order."], "caution": "The crystal's structure or ground state is in some doubt; see the notes after the results.", "structure": {"cell": {"a": 5.175}, "sites": [["Nb", "6f", 0.2478, 0, 0.5], ["Pt", "1a", 0, 0, 0], ["Al", "1b", 0.5, 0.5, 0.5]], "relaxed_in": "r²SCAN", "starting_structure": "a calculated one, made by putting other elements into a structure from the Materials Project or the Crystallography Open Database and relaxing it with the learned potential PET-OMat"}, "values": {"plasma_frequency_eV": 3.18, "rms_fermi_velocity_1e5_m_per_s": 2.27, "resistivity_times_mean_free_path_1e-16_ohm_m2": 12.5, "spin_polarisation_of_current_percent": -4}, "ground_state": {"method": "r²SCAN", "program": "dft", "energy_above_hull_meV_per_atom": 16, "magnetic_order": "ferromagnetic", "kind_of_order_is_decided_in_this_method": false}, "notes_on_the_results": {"notes": ["The mean plasma frequency is 2.20 eV for the majority spin and 2.29 eV for the minority spin, which add in squares. In these sums the two spins have 0.81 and 0.49 states per eV and atom, with root-mean-square velocities of 1.99 and 2.68 × 10⁵ m/s. With one relaxation time, the current's spin polarisation is 4%, in favour of the minority spin.", "The remaining notes are on the crystal's structure and ground state.", "The magnetic order is undecided, since the lowest states are too close to rank with confidence. DFT often gives a metal weak moments that the real one lacks, so this one's may not be real.", "The moments vanish in a run with spin–orbit coupling, so the magnetic order that is given may exist only without it."]}, "run_times": {"this_property": ["r²SCAN single point with band energies, 7 runs (8 atoms, 686 k-points, spin-polarised): from 11 s (bands at 45 k-points) to 29 s (bands at 320 k-points) on 16 vCPUs (AMD EPYC), summing to 2.2 min.", "BoltzTraP2, band interpolation and Boltzmann transport, 4 runs (8 atoms, 12 bands): from 6 s (45 irreducible k-points) to 11 s (589 irreducible k-points) on 4 vCPUs, summing to 29 s.", "Together these used 38 vCPU-minutes."]}}